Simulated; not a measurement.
{"series": "O K edges: oxygen vacancies in amorphous In–Ga–Zn oxide (In:Ga:Zn = 5:1:6)", "what_changes": "the site", "about": "These values are gathered from the members' own records, and the series may have further members that aren't given here. A pair of members is compared in the methods that have both. The methods disagree on it if two put it in opposite orders, each by more than any stated margin, and it's otherwise too close to tell if one is within that margin. Signs are counted likewise. A percentage is null where the mean size is within the margin. Agreement between methods doesn't show that they're right.", "quantities": [{"quantity": "the edge of the most changed O within 4 Å at charge +2, in eV", "methods_and_checks": ["Plane-wave PAW DFT in VASP 6.6.1, with the potentials In_d, Ga_d_GW, Zn, O and H, at 450 eV, in a periodic amorphous cell of about 72 metal atoms, made self-consistent at the one k-point (¼, ¼, ¼). Each run begins with a rough one in PBEsol, which in a charged cell gives a BRMIX warning, as it starts from neutral atoms. Every run is a single point at a structure that r²SCAN relaxed in our DFT code, in a cell that a learned potential had quenched. A defect's structure is a minimum from a search about one site. It needn't be the lowest there, nor its charge the stable one. Its O are matched to the perfect film's by the least movement, which also names any vacant site, and a distance from the defect is from the nearest of that site and its H. The O K edge is the absorption of X-rays by one O's 1s electron, in the dipole approximation, as the mean of three polarisations. The cell is made self-consistent, without spin, with a whole 1s electron or half of one taken from that O and from the cell, in the meta-GGA r²SCAN or LAK. With that density held, the empty levels are found at four special k-points. A line's energy is its level, plus the cost in total energy of the whole hole in the same functional, plus one constant for each method, which puts crystalline ZnO's highest peak at 537.6 eV, the median of seven published spectra, which span 1.1 eV. Lines are Gaussians, 1 eV wide at half height, and there are no vibrations or excitations of a second electron. Everything is for 528 to 548 eV. The edge is where the cross-section first reaches 0.25 Mb, the mean energy is weighted by it, and a peak is a maximum that stands out by 3% of the highest. An initial-state shift is the depth of r²SCAN's 1s level with no hole, less the mean in the perfect cell. For that, the levels of the half of the atoms that lie furthest from the defect are aligned with the perfect cell's. The O is the hydroxyl's, or at a vacancy the one within 4 Å whose level the vacancy changes most, up or down. It's compared with the O at the same site of the perfect film. A film's spectrum would be the mean over all its O. The initial-state shifts aren't corrected for the charged defect's periodic images or background. In, Ga and Zn count as bonded to O within 2.65, 2.35 and 2.5 Å, and to H within 2.45, 2.2 and 2.25, and H to O within 1.3. At three sites in r²SCAN with a whole hole, a 3×3×3 mesh in place of the four k-points changed the cross-section by 1% on average, and moved the edge and peaks by at most 0.1 eV, though a faint peak can come or go. No larger cell was tried, and no second code has repeated a spectrum. Six measured peaks of crystalline β-Ga₂O₃, In₂O₃ and Mg(OH)₂ were compared with our nearest ones. On the scale that we had fixed beforehand, from the highest peaks of ZnO and MgO, r²SCAN's with a whole hole were 1.0 eV off on average, or 30% of the peaks' spacing, which misses our bar of 15%. That matched different peaks of MgO, so after seeing the spectra we set the scale here on ZnO alone. On it the miss is 0.5 eV (15%) with a whole hole in either functional, which is no fresh test. Half a hole does as well on the oxides, but gives no separate first peak in the hydroxide. The heights weren't checked, and we found no measured spectrum of a film like these or of a defect."], "members": [{"note": "Its form leaves a lasting rearrangement of the film.", "r²SCAN, half a hole": 531.42, "LAK, whole hole": 531.53}, {"member": "cell 1, site 137, O 117 (In2Zn2)", "r²SCAN, whole hole": 531.24, "r²SCAN, half a hole": 530.98, "LAK, whole hole": 531.14}, {"note": "Its form leaves a lasting rearrangement of the film.", "r²SCAN, half a hole": 530.98, "LAK, whole hole": 531.17}, {"member": "cell 1, site 149, O 82 (InZn3)", "r²SCAN, half a hole": 531.19, "LAK, whole hole": 531.44}, {"note": "Its form relaxes to another structure in HSE06.", "r²SCAN, whole hole": 531.67, "r²SCAN, half a hole": 531.38}, {"r²SCAN, half a hole": 530.13, "LAK, whole hole": 530.4}, {"r²SCAN, whole hole": 532.19, "r²SCAN, half a hole": 532.08, "LAK, whole hole": 532.05}, {"note": "Its form leaves a lasting rearrangement of the film.", "r²SCAN, whole hole": 531.63, "r²SCAN, half a hole": 531.6, "LAK, whole hole": 531.59}, {"member": "cell 3, site 79, O 89 (InZn2)", "note": "Its form leaves a lasting rearrangement of the film.", "r²SCAN, whole hole": 531.32, "r²SCAN, half a hole": 531.06, "LAK, whole hole": 531.26}, {"member": "cell 3, site 97, O 80 (In2Zn)", "note": "Its form leaves a lasting rearrangement of the film.", "r²SCAN, whole hole": 530.48, "r²SCAN, half a hole": 530.35, "LAK, whole hole": 530.32}, {"r²SCAN, whole hole": 531.15, "r²SCAN, half a hole": 530.86}, {"r²SCAN, whole hole": 531.87, "LAK, whole hole": 531.8}, {"member": "cell 4, site 151, O 108 (In2Zn)", "note": "Its form leaves a lasting rearrangement of the film.", "r²SCAN, whole hole": 531.36, "r²SCAN, half a hole": 531.32}, {"member": "cell 4, site 81, O 120 (InZn3)", "note": "Its form lies over another that a wider search found at its site.", "r²SCAN, whole hole": 530.93, "r²SCAN, half a hole": 530.91, "LAK, whole hole": 530.74}, {"r²SCAN, whole hole": 531.37, "r²SCAN, half a hole": 531.14, "LAK, whole hole": 531.25}, {"r²SCAN, whole hole": 531.7}, {"r²SCAN, half a hole": 531.48, "LAK, whole hole": 531.42}, {"member": "cell 5, site 76, O 94 (InGaZn2)", "r²SCAN, half a hole": 530.93}, {"member": "cell 6, site 120, O 96 (Zn4)", "r²SCAN, whole hole": 532.15, "r²SCAN, half a hole": 531.97, "LAK, whole hole": 532.05}, {"member": "cell 6, site 130, O 78 (InZn3)", "note": "Its form leaves a lasting rearrangement of the film.", "r²SCAN, whole hole": 532.17, "r²SCAN, half a hole": 532.01, "LAK, whole hole": 532.0}, {"note": "Its form lies over another that a wider search found at its site."}, {"note": "Its form leaves a lasting rearrangement of the film.", "r²SCAN, whole hole": 532.27}, {"r²SCAN, whole hole": 531.37, "LAK, whole hole": 531.41}, {"member": "cell 7, site 101, O 152 (InZn3)", "note": "Its form leaves a lasting rearrangement of the film.", "r²SCAN, whole hole": 531.77, "r²SCAN, half a hole": 531.52}, {"member": "cell 7, site 121, O 113 (In2Ga)", "r²SCAN, whole hole": 531.58, "r²SCAN, half a hole": 531.41, "LAK, whole hole": 531.51}]}, {"quantity": "the mean energy of the most changed O within 4 Å at charge +2, in eV", "methods_and_checks": ["Plane-wave PAW DFT in VASP 6.6.1, with the potentials In_d, Ga_d_GW, Zn, O and H, at 450 eV, in a periodic amorphous cell of about 72 metal atoms, made self-consistent at the one k-point (¼, ¼, ¼). Each run begins with a rough one in PBEsol, which in a charged cell gives a BRMIX warning, as it starts from neutral atoms. Every run is a single point at a structure that r²SCAN relaxed in our DFT code, in a cell that a learned potential had quenched. A defect's structure is a minimum from a search about one site. It needn't be the lowest there, nor its charge the stable one. Its O are matched to the perfect film's by the least movement, which also names any vacant site, and a distance from the defect is from the nearest of that site and its H. The O K edge is the absorption of X-rays by one O's 1s electron, in the dipole approximation, as the mean of three polarisations. The cell is made self-consistent, without spin, with a whole 1s electron or half of one taken from that O and from the cell, in the meta-GGA r²SCAN or LAK. With that density held, the empty levels are found at four special k-points. A line's energy is its level, plus the cost in total energy of the whole hole in the same functional, plus one constant for each method, which puts crystalline ZnO's highest peak at 537.6 eV, the median of seven published spectra, which span 1.1 eV. Lines are Gaussians, 1 eV wide at half height, and there are no vibrations or excitations of a second electron. Everything is for 528 to 548 eV. The edge is where the cross-section first reaches 0.25 Mb, the mean energy is weighted by it, and a peak is a maximum that stands out by 3% of the highest. An initial-state shift is the depth of r²SCAN's 1s level with no hole, less the mean in the perfect cell. For that, the levels of the half of the atoms that lie furthest from the defect are aligned with the perfect cell's. The O is the hydroxyl's, or at a vacancy the one within 4 Å whose level the vacancy changes most, up or down. It's compared with the O at the same site of the perfect film. A film's spectrum would be the mean over all its O. The initial-state shifts aren't corrected for the charged defect's periodic images or background. In, Ga and Zn count as bonded to O within 2.65, 2.35 and 2.5 Å, and to H within 2.45, 2.2 and 2.25, and H to O within 1.3. At three sites in r²SCAN with a whole hole, a 3×3×3 mesh in place of the four k-points changed the cross-section by 1% on average, and moved the edge and peaks by at most 0.1 eV, though a faint peak can come or go. No larger cell was tried, and no second code has repeated a spectrum. Six measured peaks of crystalline β-Ga₂O₃, In₂O₃ and Mg(OH)₂ were compared with our nearest ones. On the scale that we had fixed beforehand, from the highest peaks of ZnO and MgO, r²SCAN's with a whole hole were 1.0 eV off on average, or 30% of the peaks' spacing, which misses our bar of 15%. That matched different peaks of MgO, so after seeing the spectra we set the scale here on ZnO alone. On it the miss is 0.5 eV (15%) with a whole hole in either functional, which is no fresh test. Half a hole does as well on the oxides, but gives no separate first peak in the hydroxide. The heights weren't checked, and we found no measured spectrum of a film like these or of a defect."], "members": [{"note": "Its form leaves a lasting rearrangement of the film.", "r²SCAN, whole hole": 538.45, "r²SCAN, half a hole": 538.67, "LAK, whole hole": 538.42}, {"member": "cell 1, site 137, O 117 (In2Zn2)", "r²SCAN, whole hole": 538.14, "r²SCAN, half a hole": 538.19, "LAK, whole hole": 538.1}, {"note": "Its form leaves a lasting rearrangement of the film.", "r²SCAN, whole hole": 538.28, "r²SCAN, half a hole": 538.22, "LAK, whole hole": 538.24}, {"member": "cell 1, site 149, O 82 (InZn3)", "r²SCAN, whole hole": 538.39, "r²SCAN, half a hole": 538.56, "LAK, whole hole": 538.33}, {"note": "Its form relaxes to another structure in HSE06.", "r²SCAN, whole hole": 538.45, "r²SCAN, half a hole": 538.74, "LAK, whole hole": 538.42}, {"r²SCAN, whole hole": 538.43, "r²SCAN, half a hole": 538.36, "LAK, whole hole": 538.39}, {"r²SCAN, whole hole": 538.88, "r²SCAN, half a hole": 539.11, "LAK, whole hole": 538.83}, {"note": "Its form leaves a lasting rearrangement of the film.", "r²SCAN, whole hole": 538.12, "r²SCAN, half a hole": 538.38, "LAK, whole hole": 538.08}, {"member": "cell 3, site 79, O 89 (InZn2)", "note": "Its form leaves a lasting rearrangement of the film.", "r²SCAN, half a hole": 538.42, "LAK, whole hole": 538.29}, {"member": "cell 3, site 97, O 80 (In2Zn)", "note": "Its form leaves a lasting rearrangement of the film.", "r²SCAN, whole hole": 538.14, "r²SCAN, half a hole": 538.1, "LAK, whole hole": 538.09}, {"r²SCAN, half a hole": 538.23}, {"r²SCAN, whole hole": 538.39, "r²SCAN, half a hole": 538.51, "LAK, whole hole": 538.36}, {"member": "cell 4, site 151, O 108 (In2Zn)", "note": "Its form leaves a lasting rearrangement of the film.", "r²SCAN, whole hole": 538.66, "r²SCAN, half a hole": 538.75, "LAK, whole hole": 538.56}, {"member": "cell 4, site 81, O 120 (InZn3)", "note": "Its form lies over another that a wider search found at its site.", "r²SCAN, whole hole": 538.64, "r²SCAN, half a hole": 538.68, "LAK, whole hole": 538.56}, {"r²SCAN, whole hole": 538.44, "r²SCAN, half a hole": 538.52, "LAK, whole hole": 538.36}, {"r²SCAN, whole hole": 538.36, "r²SCAN, half a hole": 538.57, "LAK, whole hole": 538.3}, {"r²SCAN, whole hole": 538.98, "r²SCAN, half a hole": 539.19, "LAK, whole hole": 538.93}, {"member": "cell 5, site 76, O 94 (InGaZn2)", "r²SCAN, whole hole": 538.42, "r²SCAN, half a hole": 538.57, "LAK, whole hole": 538.4}, {"member": "cell 6, site 120, O 96 (Zn4)", "r²SCAN, whole hole": 538.44, "r²SCAN, half a hole": 538.65, "LAK, whole hole": 538.36}, {"member": "cell 6, site 130, O 78 (InZn3)", "note": "Its form leaves a lasting rearrangement of the film.", "r²SCAN, whole hole": 538.46, "r²SCAN, half a hole": 538.69, "LAK, whole hole": 538.39}, {"note": "Its form lies over another that a wider search found at its site."}, {"note": "Its form leaves a lasting rearrangement of the film.", "r²SCAN, whole hole": 538.6, "r²SCAN, half a hole": 538.89, "LAK, whole hole": 538.54}, {"r²SCAN, whole hole": 538.23, "r²SCAN, half a hole": 538.3, "LAK, whole hole": 538.16}, {"member": "cell 7, site 101, O 152 (InZn3)", "note": "Its form leaves a lasting rearrangement of the film.", "r²SCAN, half a hole": 538.24, "LAK, whole hole": 538.06}, {"member": "cell 7, site 121, O 113 (In2Ga)", "r²SCAN, whole hole": 538.29, "r²SCAN, half a hole": 538.36, "LAK, whole hole": 538.24}]}, {"quantity": "the change from the perfect film in the edge of the most changed O within 4 Å at charge +2, in eV", "methods_and_checks": ["Plane-wave PAW DFT in VASP 6.6.1, with the potentials In_d, Ga_d_GW, Zn, O and H, at 450 eV, in a periodic amorphous cell of about 72 metal atoms, made self-consistent at the one k-point (¼, ¼, ¼). Each run begins with a rough one in PBEsol, which in a charged cell gives a BRMIX warning, as it starts from neutral atoms. Every run is a single point at a structure that r²SCAN relaxed in our DFT code, in a cell that a learned potential had quenched. A defect's structure is a minimum from a search about one site. It needn't be the lowest there, nor its charge the stable one. Its O are matched to the perfect film's by the least movement, which also names any vacant site, and a distance from the defect is from the nearest of that site and its H. The O K edge is the absorption of X-rays by one O's 1s electron, in the dipole approximation, as the mean of three polarisations. The cell is made self-consistent, without spin, with a whole 1s electron or half of one taken from that O and from the cell, in the meta-GGA r²SCAN or LAK. With that density held, the empty levels are found at four special k-points. A line's energy is its level, plus the cost in total energy of the whole hole in the same functional, plus one constant for each method, which puts crystalline ZnO's highest peak at 537.6 eV, the median of seven published spectra, which span 1.1 eV. Lines are Gaussians, 1 eV wide at half height, and there are no vibrations or excitations of a second electron. Everything is for 528 to 548 eV. The edge is where the cross-section first reaches 0.25 Mb, the mean energy is weighted by it, and a peak is a maximum that stands out by 3% of the highest. An initial-state shift is the depth of r²SCAN's 1s level with no hole, less the mean in the perfect cell. For that, the levels of the half of the atoms that lie furthest from the defect are aligned with the perfect cell's. The O is the hydroxyl's, or at a vacancy the one within 4 Å whose level the vacancy changes most, up or down. It's compared with the O at the same site of the perfect film. A film's spectrum would be the mean over all its O. The initial-state shifts aren't corrected for the charged defect's periodic images or background. In, Ga and Zn count as bonded to O within 2.65, 2.35 and 2.5 Å, and to H within 2.45, 2.2 and 2.25, and H to O within 1.3. At three sites in r²SCAN with a whole hole, a 3×3×3 mesh in place of the four k-points changed the cross-section by 1% on average, and moved the edge and peaks by at most 0.1 eV, though a faint peak can come or go. No larger cell was tried, and no second code has repeated a spectrum. Six measured peaks of crystalline β-Ga₂O₃, In₂O₃ and Mg(OH)₂ were compared with our nearest ones. On the scale that we had fixed beforehand, from the highest peaks of ZnO and MgO, r²SCAN's with a whole hole were 1.0 eV off on average, or 30% of the peaks' spacing, which misses our bar of 15%. That matched different peaks of MgO, so after seeing the spectra we set the scale here on ZnO alone. On it the miss is 0.5 eV (15%) with a whole hole in either functional, which is no fresh test. Half a hole does as well on the oxides, but gives no separate first peak in the hydroxide. The heights weren't checked, and we found no measured spectrum of a film like these or of a defect."], "members": [{"note": "Its form leaves a lasting rearrangement of the film.", "r²SCAN, whole hole": -0.47, "r²SCAN, half a hole": -0.62, "LAK, whole hole": -0.54}, {"member": "cell 1, site 137, O 117 (In2Zn2)", "r²SCAN, whole hole": -0.1, "r²SCAN, half a hole": -0.38}, {"note": "Its form leaves a lasting rearrangement of the film.", "r²SCAN, whole hole": -0.1, "r²SCAN, half a hole": -0.18, "LAK, whole hole": -0.08}, {"member": "cell 1, site 149, O 82 (InZn3)", "r²SCAN, whole hole": -0.04, "LAK, whole hole": -0.06}, {"note": "Its form relaxes to another structure in HSE06.", "r²SCAN, whole hole": -0.75, "r²SCAN, half a hole": -1.02, "LAK, whole hole": -0.83}, {"r²SCAN, whole hole": -0.25, "r²SCAN, half a hole": -0.48}, {"r²SCAN, whole hole": 0.06, "r²SCAN, half a hole": -0.04, "LAK, whole hole": -0.01}, {"note": "Its form leaves a lasting rearrangement of the film.", "r²SCAN, whole hole": -0.57, "r²SCAN, half a hole": -0.53, "LAK, whole hole": -0.59}, {"member": "cell 3, site 79, O 89 (InZn2)", "note": "Its form leaves a lasting rearrangement of the film.", "r²SCAN, whole hole": -0.27, "r²SCAN, half a hole": -0.32, "LAK, whole hole": -0.25}, {"member": "cell 3, site 97, O 80 (In2Zn)", "note": "Its form leaves a lasting rearrangement of the film.", "r²SCAN, whole hole": -0.93, "r²SCAN, half a hole": -0.95, "LAK, whole hole": -1.02}, {"r²SCAN, half a hole": -0.57, "LAK, whole hole": -0.5}, {"r²SCAN, half a hole": -0.33}, {"member": "cell 4, site 151, O 108 (In2Zn)", "note": "Its form leaves a lasting rearrangement of the film.", "r²SCAN, half a hole": -0.36, "LAK, whole hole": -0.46}, {"member": "cell 4, site 81, O 120 (InZn3)", "note": "Its form lies over another that a wider search found at its site.", "r²SCAN, whole hole": -0.74, "r²SCAN, half a hole": -0.56, "LAK, whole hole": -0.82}, {"r²SCAN, whole hole": -0.13}, {"r²SCAN, whole hole": -0.62, "r²SCAN, half a hole": -0.4, "LAK, whole hole": -0.75}, {"r²SCAN, whole hole": 0.11, "LAK, whole hole": 0.03}, {"member": "cell 5, site 76, O 94 (InGaZn2)", "r²SCAN, half a hole": -0.71, "LAK, whole hole": -0.79}, {"member": "cell 6, site 120, O 96 (Zn4)", "r²SCAN, whole hole": -0.09, "LAK, whole hole": -0.08}, {"member": "cell 6, site 130, O 78 (InZn3)", "note": "Its form leaves a lasting rearrangement of the film.", "r²SCAN, whole hole": 0.05, "r²SCAN, half a hole": 0.04, "LAK, whole hole": -0.03}, {"note": "Its form lies over another that a wider search found at its site."}, {"note": "Its form leaves a lasting rearrangement of the film.", "LAK, whole hole": 0.2}, {"r²SCAN, whole hole": -0.2, "r²SCAN, half a hole": -0.3, "LAK, whole hole": -0.09}, {"member": "cell 7, site 101, O 152 (InZn3)", "note": "Its form leaves a lasting rearrangement of the film.", "r²SCAN, whole hole": -0.43, "r²SCAN, half a hole": -0.56, "LAK, whole hole": -0.38}, {"member": "cell 7, site 121, O 113 (In2Ga)", "r²SCAN, whole hole": 0.29, "r²SCAN, half a hole": 0.35, "LAK, whole hole": 0.32}]}, {"quantity": "the change from the perfect film in the mean energy of the most changed O within 4 Å at charge +2, in eV", "methods_and_checks": ["Plane-wave PAW DFT in VASP 6.6.1, with the potentials In_d, Ga_d_GW, Zn, O and H, at 450 eV, in a periodic amorphous cell of about 72 metal atoms, made self-consistent at the one k-point (¼, ¼, ¼). Each run begins with a rough one in PBEsol, which in a charged cell gives a BRMIX warning, as it starts from neutral atoms. Every run is a single point at a structure that r²SCAN relaxed in our DFT code, in a cell that a learned potential had quenched. A defect's structure is a minimum from a search about one site. It needn't be the lowest there, nor its charge the stable one. Its O are matched to the perfect film's by the least movement, which also names any vacant site, and a distance from the defect is from the nearest of that site and its H. The O K edge is the absorption of X-rays by one O's 1s electron, in the dipole approximation, as the mean of three polarisations. The cell is made self-consistent, without spin, with a whole 1s electron or half of one taken from that O and from the cell, in the meta-GGA r²SCAN or LAK. With that density held, the empty levels are found at four special k-points. A line's energy is its level, plus the cost in total energy of the whole hole in the same functional, plus one constant for each method, which puts crystalline ZnO's highest peak at 537.6 eV, the median of seven published spectra, which span 1.1 eV. Lines are Gaussians, 1 eV wide at half height, and there are no vibrations or excitations of a second electron. Everything is for 528 to 548 eV. The edge is where the cross-section first reaches 0.25 Mb, the mean energy is weighted by it, and a peak is a maximum that stands out by 3% of the highest. An initial-state shift is the depth of r²SCAN's 1s level with no hole, less the mean in the perfect cell. For that, the levels of the half of the atoms that lie furthest from the defect are aligned with the perfect cell's. The O is the hydroxyl's, or at a vacancy the one within 4 Å whose level the vacancy changes most, up or down. It's compared with the O at the same site of the perfect film. A film's spectrum would be the mean over all its O. The initial-state shifts aren't corrected for the charged defect's periodic images or background. In, Ga and Zn count as bonded to O within 2.65, 2.35 and 2.5 Å, and to H within 2.45, 2.2 and 2.25, and H to O within 1.3. At three sites in r²SCAN with a whole hole, a 3×3×3 mesh in place of the four k-points changed the cross-section by 1% on average, and moved the edge and peaks by at most 0.1 eV, though a faint peak can come or go. No larger cell was tried, and no second code has repeated a spectrum. Six measured peaks of crystalline β-Ga₂O₃, In₂O₃ and Mg(OH)₂ were compared with our nearest ones. On the scale that we had fixed beforehand, from the highest peaks of ZnO and MgO, r²SCAN's with a whole hole were 1.0 eV off on average, or 30% of the peaks' spacing, which misses our bar of 15%. That matched different peaks of MgO, so after seeing the spectra we set the scale here on ZnO alone. On it the miss is 0.5 eV (15%) with a whole hole in either functional, which is no fresh test. Half a hole does as well on the oxides, but gives no separate first peak in the hydroxide. The heights weren't checked, and we found no measured spectrum of a film like these or of a defect."], "members": [{"note": "Its form leaves a lasting rearrangement of the film.", "r²SCAN, half a hole": -0.27}, {"member": "cell 1, site 137, O 117 (In2Zn2)"}, {"note": "Its form leaves a lasting rearrangement of the film.", "r²SCAN, whole hole": -0.13, "r²SCAN, half a hole": -0.28}, {"member": "cell 1, site 149, O 82 (InZn3)", "r²SCAN, whole hole": -0.09, "r²SCAN, half a hole": -0.13, "LAK, whole hole": -0.11}, {"note": "Its form relaxes to another structure in HSE06.", "r²SCAN, whole hole": 0.04, "r²SCAN, half a hole": -0.04, "LAK, whole hole": 0.03}, {"r²SCAN, half a hole": -0.21, "LAK, whole hole": -0.18}, {"r²SCAN, half a hole": 0.1}, {"note": "Its form leaves a lasting rearrangement of the film.", "r²SCAN, whole hole": 0.2, "r²SCAN, half a hole": 0.27}, {"r²SCAN, half a hole": 0.2}, {"member": "cell 3, site 79, O 89 (InZn2)", "note": "Its form leaves a lasting rearrangement of the film.", "r²SCAN, half a hole": -0.55}, {"member": "cell 3, site 97, O 80 (In2Zn)", "note": "Its form leaves a lasting rearrangement of the film.", "r²SCAN, whole hole": -0.39, "r²SCAN, half a hole": -0.54, "LAK, whole hole": -0.39}, {"r²SCAN, whole hole": -0.11, "r²SCAN, half a hole": -0.21, "LAK, whole hole": -0.13}, {"r²SCAN, whole hole": -0.02, "LAK, whole hole": -0.03}, {"member": "cell 4, site 151, O 108 (In2Zn)", "note": "Its form leaves a lasting rearrangement of the film.", "r²SCAN, half a hole": 0.01}, {"member": "cell 4, site 81, O 120 (InZn3)", "note": "Its form lies over another that a wider search found at its site.", "r²SCAN, whole hole": -0.23, "r²SCAN, half a hole": -0.3, "LAK, whole hole": -0.23}, {"r²SCAN, whole hole": -0.26, "r²SCAN, half a hole": -0.29, "LAK, whole hole": -0.26}, {"r²SCAN, whole hole": -0.62, "LAK, whole hole": -0.66}, {"r²SCAN, whole hole": 0.13, "r²SCAN, half a hole": 0.11}, {"member": "cell 5, site 76, O 94 (InGaZn2)", "r²SCAN, whole hole": 0.37, "r²SCAN, half a hole": 0.28, "LAK, whole hole": 0.37}, {"member": "cell 6, site 120, O 96 (Zn4)", "r²SCAN, whole hole": -0.09, "LAK, whole hole": -0.1}, {"member": "cell 6, site 130, O 78 (InZn3)", "note": "Its form leaves a lasting rearrangement of the film.", "r²SCAN, whole hole": -0.02, "r²SCAN, half a hole": -0.04, "LAK, whole hole": -0.04}, {"note": "Its form lies over another that a wider search found at its site.", "r²SCAN, half a hole": 0.04}, {"note": "Its form leaves a lasting rearrangement of the film.", "r²SCAN, whole hole": -0.2, "r²SCAN, half a hole": -0.27, "LAK, whole hole": -0.21}, {"r²SCAN, whole hole": 0.13, "r²SCAN, half a hole": 0.03, "LAK, whole hole": 0.13}, {"member": "cell 7, site 101, O 152 (InZn3)", "note": "Its form leaves a lasting rearrangement of the film.", "r²SCAN, whole hole": -0.59, "r²SCAN, half a hole": -0.61, "LAK, whole hole": -0.59}, {"member": "cell 7, site 121, O 113 (In2Ga)", "r²SCAN, whole hole": -0.3, "r²SCAN, half a hole": -0.34, "LAK, whole hole": -0.32}]}, {"quantity": "the edge of the most changed O within 4 Å at charge 0, in eV", "methods_and_checks": ["Plane-wave PAW DFT in VASP 6.6.1, with the potentials In_d, Ga_d_GW, Zn, O and H, at 450 eV, in a periodic amorphous cell of about 72 metal atoms, made self-consistent at the one k-point (¼, ¼, ¼). Each run begins with a rough one in PBEsol, which in a charged cell gives a BRMIX warning, as it starts from neutral atoms. Every run is a single point at a structure that r²SCAN relaxed in our DFT code, in a cell that a learned potential had quenched. A defect's structure is a minimum from a search about one site. It needn't be the lowest there, nor its charge the stable one. Its O are matched to the perfect film's by the least movement, which also names any vacant site, and a distance from the defect is from the nearest of that site and its H. The O K edge is the absorption of X-rays by one O's 1s electron, in the dipole approximation, as the mean of three polarisations. The cell is made self-consistent, without spin, with a whole 1s electron or half of one taken from that O and from the cell, in the meta-GGA r²SCAN or LAK. With that density held, the empty levels are found at four special k-points. A line's energy is its level, plus the cost in total energy of the whole hole in the same functional, plus one constant for each method, which puts crystalline ZnO's highest peak at 537.6 eV, the median of seven published spectra, which span 1.1 eV. Lines are Gaussians, 1 eV wide at half height, and there are no vibrations or excitations of a second electron. Everything is for 528 to 548 eV. The edge is where the cross-section first reaches 0.25 Mb, the mean energy is weighted by it, and a peak is a maximum that stands out by 3% of the highest. An initial-state shift is the depth of r²SCAN's 1s level with no hole, less the mean in the perfect cell. For that, the levels of the half of the atoms that lie furthest from the defect are aligned with the perfect cell's. The O is the hydroxyl's, or at a vacancy the one within 4 Å whose level the vacancy changes most, up or down. It's compared with the O at the same site of the perfect film. A film's spectrum would be the mean over all its O. In, Ga and Zn count as bonded to O within 2.65, 2.35 and 2.5 Å, and to H within 2.45, 2.2 and 2.25, and H to O within 1.3. At three sites in r²SCAN with a whole hole, a 3×3×3 mesh in place of the four k-points changed the cross-section by 1% on average, and moved the edge and peaks by at most 0.1 eV, though a faint peak can come or go. No larger cell was tried, and no second code has repeated a spectrum. Six measured peaks of crystalline β-Ga₂O₃, In₂O₃ and Mg(OH)₂ were compared with our nearest ones. On the scale that we had fixed beforehand, from the highest peaks of ZnO and MgO, r²SCAN's with a whole hole were 1.0 eV off on average, or 30% of the peaks' spacing, which misses our bar of 15%. That matched different peaks of MgO, so after seeing the spectra we set the scale here on ZnO alone. On it the miss is 0.5 eV (15%) with a whole hole in either functional, which is no fresh test. Half a hole does as well on the oxides, but gives no separate first peak in the hydroxide. The heights weren't checked, and we found no measured spectrum of a film like these or of a defect."], "members": [{"member": "cell 1, site 137, O 97 (InZn3)", "note": "Its form is shallow in r²SCAN, and may ionise in a larger cell.", "r²SCAN, whole hole": 532.17, "r²SCAN, half a hole": 532.03, "LAK, whole hole": 532.09}, {"member": "cell 1, site 149, O 82 (InZn3)", "note": "Its form is shallow in r²SCAN, and may ionise in a larger cell.", "r²SCAN, whole hole": 531.28, "r²SCAN, half a hole": 530.81, "LAK, whole hole": 531.17}, {"note": "Its form leaves a lasting rearrangement of the film."}, {"member": "cell 3, site 73, O 126 (In2Zn)", "note": "Its form is shallow in r²SCAN, and may ionise in a larger cell.", "r²SCAN, whole hole": 531.43, "r²SCAN, half a hole": 531.15, "LAK, whole hole": 531.42}, {"note": "Its form leaves a lasting rearrangement of the film.", "r²SCAN, whole hole": 531.09, "r²SCAN, half a hole": 530.97}, {"r²SCAN, whole hole": 531.39, "r²SCAN, half a hole": 531.19, "LAK, whole hole": 531.34}, {"member": "cell 5, site 76, O 79 (InZn3)", "r²SCAN, whole hole": 531.97, "r²SCAN, half a hole": 531.83}, {"member": "cell 6, site 120, O 96 (Zn4)", "r²SCAN, whole hole": 532.01, "LAK, whole hole": 531.92}, {"note": "Its form leaves a lasting rearrangement of the film.", "r²SCAN, whole hole": 531.67, "r²SCAN, half a hole": 531.44, "LAK, whole hole": 531.62}, {"note": "Its form leaves a lasting rearrangement of the film.", "r²SCAN, whole hole": 530.94, "r²SCAN, half a hole": 530.64, "LAK, whole hole": 530.88}, {"member": "cell 6, site 82, O 83 (InZn2)", "LAK, whole hole": 531.42}, {"r²SCAN, whole hole": 531.39, "r²SCAN, half a hole": 531.07, "LAK, whole hole": 531.34}, {"member": "cell 7, site 101, O 152 (InZn3)", "r²SCAN, whole hole": 532.12, "r²SCAN, half a hole": 531.88, "LAK, whole hole": 532.04}, {"member": "cell 7, site 121, O 113 (In2GaZn)", "note": "Its form is shallow in r²SCAN, and may ionise in a larger cell.", "r²SCAN, whole hole": 531.11, "r²SCAN, half a hole": 530.79, "LAK, whole hole": 531.0}, {"r²SCAN, whole hole": 532.33, "r²SCAN, half a hole": 532.19, "LAK, whole hole": 532.29}]}, {"quantity": "the mean energy of the most changed O within 4 Å at charge 0, in eV", "methods_and_checks": ["Plane-wave PAW DFT in VASP 6.6.1, with the potentials In_d, Ga_d_GW, Zn, O and H, at 450 eV, in a periodic amorphous cell of about 72 metal atoms, made self-consistent at the one k-point (¼, ¼, ¼). Each run begins with a rough one in PBEsol, which in a charged cell gives a BRMIX warning, as it starts from neutral atoms. Every run is a single point at a structure that r²SCAN relaxed in our DFT code, in a cell that a learned potential had quenched. A defect's structure is a minimum from a search about one site. It needn't be the lowest there, nor its charge the stable one. Its O are matched to the perfect film's by the least movement, which also names any vacant site, and a distance from the defect is from the nearest of that site and its H. The O K edge is the absorption of X-rays by one O's 1s electron, in the dipole approximation, as the mean of three polarisations. The cell is made self-consistent, without spin, with a whole 1s electron or half of one taken from that O and from the cell, in the meta-GGA r²SCAN or LAK. With that density held, the empty levels are found at four special k-points. A line's energy is its level, plus the cost in total energy of the whole hole in the same functional, plus one constant for each method, which puts crystalline ZnO's highest peak at 537.6 eV, the median of seven published spectra, which span 1.1 eV. Lines are Gaussians, 1 eV wide at half height, and there are no vibrations or excitations of a second electron. Everything is for 528 to 548 eV. The edge is where the cross-section first reaches 0.25 Mb, the mean energy is weighted by it, and a peak is a maximum that stands out by 3% of the highest. An initial-state shift is the depth of r²SCAN's 1s level with no hole, less the mean in the perfect cell. For that, the levels of the half of the atoms that lie furthest from the defect are aligned with the perfect cell's. The O is the hydroxyl's, or at a vacancy the one within 4 Å whose level the vacancy changes most, up or down. It's compared with the O at the same site of the perfect film. A film's spectrum would be the mean over all its O. In, Ga and Zn count as bonded to O within 2.65, 2.35 and 2.5 Å, and to H within 2.45, 2.2 and 2.25, and H to O within 1.3. At three sites in r²SCAN with a whole hole, a 3×3×3 mesh in place of the four k-points changed the cross-section by 1% on average, and moved the edge and peaks by at most 0.1 eV, though a faint peak can come or go. No larger cell was tried, and no second code has repeated a spectrum. Six measured peaks of crystalline β-Ga₂O₃, In₂O₃ and Mg(OH)₂ were compared with our nearest ones. On the scale that we had fixed beforehand, from the highest peaks of ZnO and MgO, r²SCAN's with a whole hole were 1.0 eV off on average, or 30% of the peaks' spacing, which misses our bar of 15%. That matched different peaks of MgO, so after seeing the spectra we set the scale here on ZnO alone. On it the miss is 0.5 eV (15%) with a whole hole in either functional, which is no fresh test. Half a hole does as well on the oxides, but gives no separate first peak in the hydroxide. The heights weren't checked, and we found no measured spectrum of a film like these or of a defect."], "members": [{"member": "cell 1, site 137, O 97 (InZn3)", "note": "Its form is shallow in r²SCAN, and may ionise in a larger cell.", "r²SCAN, whole hole": 538.81, "r²SCAN, half a hole": 538.96, "LAK, whole hole": 538.76}, {"r²SCAN, whole hole": 538.45, "r²SCAN, half a hole": 538.63, "LAK, whole hole": 538.41}, {"member": "cell 1, site 149, O 82 (InZn3)", "note": "Its form is shallow in r²SCAN, and may ionise in a larger cell.", "r²SCAN, whole hole": 538.48, "r²SCAN, half a hole": 538.49, "LAK, whole hole": 538.44}, {"r²SCAN, whole hole": 538.56, "r²SCAN, half a hole": 538.78, "LAK, whole hole": 538.51}, {"r²SCAN, whole hole": 538.5, "r²SCAN, half a hole": 538.64, "LAK, whole hole": 538.42}, {"r²SCAN, whole hole": 538.32, "r²SCAN, half a hole": 538.47, "LAK, whole hole": 538.27}, {"note": "Its form leaves a lasting rearrangement of the film.", "r²SCAN, half a hole": 538.41, "LAK, whole hole": 538.12}, {"r²SCAN, whole hole": 538.53, "r²SCAN, half a hole": 538.66, "LAK, whole hole": 538.52}, {"member": "cell 3, site 73, O 126 (In2Zn)", "note": "Its form is shallow in r²SCAN, and may ionise in a larger cell.", "r²SCAN, whole hole": 538.26, "r²SCAN, half a hole": 538.34, "LAK, whole hole": 538.23}, {"r²SCAN, half a hole": 538.22, "LAK, whole hole": 538.23}, {"r²SCAN, whole hole": 537.87, "r²SCAN, half a hole": 537.8, "LAK, whole hole": 537.86}, {"r²SCAN, whole hole": 538.4, "r²SCAN, half a hole": 538.49, "LAK, whole hole": 538.36}, {"r²SCAN, whole hole": 538.42, "r²SCAN, half a hole": 538.48, "LAK, whole hole": 538.39}, {"note": "Its form leaves a lasting rearrangement of the film.", "r²SCAN, whole hole": 538.32, "r²SCAN, half a hole": 538.39, "LAK, whole hole": 538.24}, {"r²SCAN, whole hole": 538.72, "r²SCAN, half a hole": 538.81, "LAK, whole hole": 538.69}, {"r²SCAN, whole hole": 538.59, "r²SCAN, half a hole": 538.88, "LAK, whole hole": 538.56}, {"r²SCAN, whole hole": 538.36, "r²SCAN, half a hole": 538.42, "LAK, whole hole": 538.33}, {"member": "cell 5, site 76, O 79 (InZn3)", "r²SCAN, whole hole": 538.27, "r²SCAN, half a hole": 538.36, "LAK, whole hole": 538.21}, {"member": "cell 6, site 120, O 96 (Zn4)", "r²SCAN, whole hole": 538.4, "r²SCAN, half a hole": 538.56, "LAK, whole hole": 538.34}, {"note": "Its form leaves a lasting rearrangement of the film.", "r²SCAN, whole hole": 537.83, "r²SCAN, half a hole": 537.85, "LAK, whole hole": 537.8}, {"note": "Its form leaves a lasting rearrangement of the film.", "r²SCAN, whole hole": 538.68, "r²SCAN, half a hole": 538.69, "LAK, whole hole": 538.65}, {"member": "cell 6, site 82, O 83 (InZn2)", "r²SCAN, half a hole": 538.36, "LAK, whole hole": 538.26}, {"r²SCAN, whole hole": 538.28, "r²SCAN, half a hole": 538.24, "LAK, whole hole": 538.24}, {"member": "cell 7, site 101, O 152 (InZn3)", "r²SCAN, whole hole": 538.3, "r²SCAN, half a hole": 538.34, "LAK, whole hole": 538.22}, {"member": "cell 7, site 121, O 113 (In2GaZn)", "note": "Its form is shallow in r²SCAN, and may ionise in a larger cell.", "r²SCAN, half a hole": 538.1, "LAK, whole hole": 538.13}, {"r²SCAN, whole hole": 538.64, "r²SCAN, half a hole": 538.95, "LAK, whole hole": 538.6}]}, {"quantity": "the change from the perfect film in the edge of the most changed O within 4 Å at charge 0, in eV", "methods_and_checks": ["Plane-wave PAW DFT in VASP 6.6.1, with the potentials In_d, Ga_d_GW, Zn, O and H, at 450 eV, in a periodic amorphous cell of about 72 metal atoms, made self-consistent at the one k-point (¼, ¼, ¼). Each run begins with a rough one in PBEsol, which in a charged cell gives a BRMIX warning, as it starts from neutral atoms. Every run is a single point at a structure that r²SCAN relaxed in our DFT code, in a cell that a learned potential had quenched. A defect's structure is a minimum from a search about one site. It needn't be the lowest there, nor its charge the stable one. Its O are matched to the perfect film's by the least movement, which also names any vacant site, and a distance from the defect is from the nearest of that site and its H. The O K edge is the absorption of X-rays by one O's 1s electron, in the dipole approximation, as the mean of three polarisations. The cell is made self-consistent, without spin, with a whole 1s electron or half of one taken from that O and from the cell, in the meta-GGA r²SCAN or LAK. With that density held, the empty levels are found at four special k-points. A line's energy is its level, plus the cost in total energy of the whole hole in the same functional, plus one constant for each method, which puts crystalline ZnO's highest peak at 537.6 eV, the median of seven published spectra, which span 1.1 eV. Lines are Gaussians, 1 eV wide at half height, and there are no vibrations or excitations of a second electron. Everything is for 528 to 548 eV. The edge is where the cross-section first reaches 0.25 Mb, the mean energy is weighted by it, and a peak is a maximum that stands out by 3% of the highest. An initial-state shift is the depth of r²SCAN's 1s level with no hole, less the mean in the perfect cell. For that, the levels of the half of the atoms that lie furthest from the defect are aligned with the perfect cell's. The O is the hydroxyl's, or at a vacancy the one within 4 Å whose level the vacancy changes most, up or down. It's compared with the O at the same site of the perfect film. A film's spectrum would be the mean over all its O. In, Ga and Zn count as bonded to O within 2.65, 2.35 and 2.5 Å, and to H within 2.45, 2.2 and 2.25, and H to O within 1.3. At three sites in r²SCAN with a whole hole, a 3×3×3 mesh in place of the four k-points changed the cross-section by 1% on average, and moved the edge and peaks by at most 0.1 eV, though a faint peak can come or go. No larger cell was tried, and no second code has repeated a spectrum. Six measured peaks of crystalline β-Ga₂O₃, In₂O₃ and Mg(OH)₂ were compared with our nearest ones. On the scale that we had fixed beforehand, from the highest peaks of ZnO and MgO, r²SCAN's with a whole hole were 1.0 eV off on average, or 30% of the peaks' spacing, which misses our bar of 15%. That matched different peaks of MgO, so after seeing the spectra we set the scale here on ZnO alone. On it the miss is 0.5 eV (15%) with a whole hole in either functional, which is no fresh test. Half a hole does as well on the oxides, but gives no separate first peak in the hydroxide. The heights weren't checked, and we found no measured spectrum of a film like these or of a defect."], "members": [{"member": "cell 1, site 137, O 97 (InZn3)", "note": "Its form is shallow in r²SCAN, and may ionise in a larger cell.", "r²SCAN, whole hole": 0.51, "r²SCAN, half a hole": 0.53}, {"r²SCAN, half a hole": -0.6}, {"member": "cell 1, site 149, O 82 (InZn3)", "note": "Its form is shallow in r²SCAN, and may ionise in a larger cell.", "r²SCAN, whole hole": -0.3, "r²SCAN, half a hole": -0.57, "LAK, whole hole": -0.33}, {"r²SCAN, whole hole": 0.2, "r²SCAN, half a hole": 0.09}, {"r²SCAN, whole hole": -0.05, "LAK, whole hole": -0.05}, {"r²SCAN, whole hole": 0.0, "r²SCAN, half a hole": -0.03, "LAK, whole hole": -0.01}, {"note": "Its form leaves a lasting rearrangement of the film.", "r²SCAN, whole hole": -0.46, "LAK, whole hole": -0.46}, {"r²SCAN, whole hole": -0.5, "r²SCAN, half a hole": -0.52, "LAK, whole hole": -0.5}, {"member": "cell 3, site 73, O 126 (In2Zn)", "note": "Its form is shallow in r²SCAN, and may ionise in a larger cell.", "r²SCAN, whole hole": -0.26, "r²SCAN, half a hole": -0.4, "LAK, whole hole": -0.26}, {"r²SCAN, half a hole": -0.54, "LAK, whole hole": -0.46}, {"r²SCAN, whole hole": -0.25, "r²SCAN, half a hole": -0.26, "LAK, whole hole": -0.32}, {"r²SCAN, half a hole": -0.18, "LAK, whole hole": -0.1}, {"r²SCAN, half a hole": -0.25, "LAK, whole hole": -0.29}, {"note": "Its form leaves a lasting rearrangement of the film.", "r²SCAN, whole hole": 0.5, "r²SCAN, half a hole": 0.37, "LAK, whole hole": 0.59}, {"r²SCAN, whole hole": -0.33, "r²SCAN, half a hole": -0.39, "LAK, whole hole": -0.34}, {"r²SCAN, whole hole": 0.33, "r²SCAN, half a hole": 0.32, "LAK, whole hole": 0.32}, {"LAK, whole hole": -0.4}, {"member": "cell 5, site 76, O 79 (InZn3)", "r²SCAN, whole hole": -0.03, "r²SCAN, half a hole": 0.0, "LAK, whole hole": -0.04}, {"member": "cell 6, site 120, O 96 (Zn4)", "r²SCAN, whole hole": -0.23, "LAK, whole hole": -0.21}, {"note": "Its form leaves a lasting rearrangement of the film.", "r²SCAN, whole hole": 0.03, "r²SCAN, half a hole": -0.01, "LAK, whole hole": -0.03}, {"note": "Its form leaves a lasting rearrangement of the film.", "r²SCAN, whole hole": -0.43, "r²SCAN, half a hole": -0.59}, {"member": "cell 6, site 82, O 83 (InZn2)", "r²SCAN, whole hole": -0.1, "r²SCAN, half a hole": -0.07, "LAK, whole hole": -0.08}, {"r²SCAN, whole hole": -0.39, "r²SCAN, half a hole": -0.48, "LAK, whole hole": -0.39}, {"member": "cell 7, site 101, O 152 (InZn3)", "r²SCAN, whole hole": -0.08, "r²SCAN, half a hole": -0.2, "LAK, whole hole": -0.07}, {"member": "cell 7, site 121, O 113 (In2GaZn)", "note": "Its form is shallow in r²SCAN, and may ionise in a larger cell.", "r²SCAN, whole hole": -0.18, "r²SCAN, half a hole": -0.26, "LAK, whole hole": -0.2}, {"LAK, whole hole": -0.5}]}, {"quantity": "the change from the perfect film in the mean energy of the most changed O within 4 Å at charge 0, in eV", "methods_and_checks": ["Plane-wave PAW DFT in VASP 6.6.1, with the potentials In_d, Ga_d_GW, Zn, O and H, at 450 eV, in a periodic amorphous cell of about 72 metal atoms, made self-consistent at the one k-point (¼, ¼, ¼). Each run begins with a rough one in PBEsol, which in a charged cell gives a BRMIX warning, as it starts from neutral atoms. Every run is a single point at a structure that r²SCAN relaxed in our DFT code, in a cell that a learned potential had quenched. A defect's structure is a minimum from a search about one site. It needn't be the lowest there, nor its charge the stable one. Its O are matched to the perfect film's by the least movement, which also names any vacant site, and a distance from the defect is from the nearest of that site and its H. The O K edge is the absorption of X-rays by one O's 1s electron, in the dipole approximation, as the mean of three polarisations. The cell is made self-consistent, without spin, with a whole 1s electron or half of one taken from that O and from the cell, in the meta-GGA r²SCAN or LAK. With that density held, the empty levels are found at four special k-points. A line's energy is its level, plus the cost in total energy of the whole hole in the same functional, plus one constant for each method, which puts crystalline ZnO's highest peak at 537.6 eV, the median of seven published spectra, which span 1.1 eV. Lines are Gaussians, 1 eV wide at half height, and there are no vibrations or excitations of a second electron. Everything is for 528 to 548 eV. The edge is where the cross-section first reaches 0.25 Mb, the mean energy is weighted by it, and a peak is a maximum that stands out by 3% of the highest. An initial-state shift is the depth of r²SCAN's 1s level with no hole, less the mean in the perfect cell. For that, the levels of the half of the atoms that lie furthest from the defect are aligned with the perfect cell's. The O is the hydroxyl's, or at a vacancy the one within 4 Å whose level the vacancy changes most, up or down. It's compared with the O at the same site of the perfect film. A film's spectrum would be the mean over all its O. In, Ga and Zn count as bonded to O within 2.65, 2.35 and 2.5 Å, and to H within 2.45, 2.2 and 2.25, and H to O within 1.3. At three sites in r²SCAN with a whole hole, a 3×3×3 mesh in place of the four k-points changed the cross-section by 1% on average, and moved the edge and peaks by at most 0.1 eV, though a faint peak can come or go. No larger cell was tried, and no second code has repeated a spectrum. Six measured peaks of crystalline β-Ga₂O₃, In₂O₃ and Mg(OH)₂ were compared with our nearest ones. On the scale that we had fixed beforehand, from the highest peaks of ZnO and MgO, r²SCAN's with a whole hole were 1.0 eV off on average, or 30% of the peaks' spacing, which misses our bar of 15%. That matched different peaks of MgO, so after seeing the spectra we set the scale here on ZnO alone. On it the miss is 0.5 eV (15%) with a whole hole in either functional, which is no fresh test. Half a hole does as well on the oxides, but gives no separate first peak in the hydroxide. The heights weren't checked, and we found no measured spectrum of a film like these or of a defect."], "members": [{"member": "cell 1, site 137, O 97 (InZn3)", "note": "Its form is shallow in r²SCAN, and may ionise in a larger cell.", "r²SCAN, whole hole": 0.25, "LAK, whole hole": 0.24}, {"r²SCAN, whole hole": -0.07, "LAK, whole hole": -0.09}, {"member": "cell 1, site 149, O 82 (InZn3)", "note": "Its form is shallow in r²SCAN, and may ionise in a larger cell.", "r²SCAN, whole hole": -0.01, "r²SCAN, half a hole": -0.21, "LAK, whole hole": 0.0}, {"r²SCAN, whole hole": 0.27, "LAK, whole hole": 0.27}, {"r²SCAN, whole hole": -0.4}, {"r²SCAN, whole hole": -0.08, "LAK, whole hole": -0.08}, {"note": "Its form leaves a lasting rearrangement of the film.", "r²SCAN, whole hole": 0.23, "r²SCAN, half a hole": 0.29}, {"r²SCAN, half a hole": -0.27}, {"member": "cell 3, site 73, O 126 (In2Zn)", "note": "Its form is shallow in r²SCAN, and may ionise in a larger cell.", "r²SCAN, whole hole": 0.13, "r²SCAN, half a hole": 0.04}, {"r²SCAN, whole hole": 0.1, "r²SCAN, half a hole": -0.01, "LAK, whole hole": 0.11}, {"r²SCAN, whole hole": -0.03, "r²SCAN, half a hole": -0.06, "LAK, whole hole": -0.01}, {"r²SCAN, whole hole": 0.06, "r²SCAN, half a hole": 0.01, "LAK, whole hole": 0.06}, {"r²SCAN, whole hole": 0.01, "LAK, whole hole": 0.0}, {"note": "Its form leaves a lasting rearrangement of the film.", "r²SCAN, whole hole": 0.03, "r²SCAN, half a hole": 0.09, "LAK, whole hole": 0.03}, {"r²SCAN, whole hole": -0.11, "LAK, whole hole": -0.09}, {"r²SCAN, whole hole": 0.1, "r²SCAN, half a hole": 0.05, "LAK, whole hole": 0.1}, {"r²SCAN, whole hole": 0.13, "r²SCAN, half a hole": 0.1, "LAK, whole hole": 0.13}, {"member": "cell 5, site 76, O 79 (InZn3)", "r²SCAN, whole hole": 0.04, "r²SCAN, half a hole": -0.05, "LAK, whole hole": 0.02}, {"member": "cell 6, site 120, O 96 (Zn4)", "r²SCAN, half a hole": -0.24, "LAK, whole hole": -0.11}, {"note": "Its form leaves a lasting rearrangement of the film.", "r²SCAN, half a hole": -0.32}, {"note": "Its form leaves a lasting rearrangement of the film.", "r²SCAN, whole hole": 0.2, "r²SCAN, half a hole": 0.06}, {"member": "cell 6, site 82, O 83 (InZn2)", "r²SCAN, whole hole": 0.32, "r²SCAN, half a hole": 0.35, "LAK, whole hole": 0.34}, {"r²SCAN, whole hole": -0.18, "r²SCAN, half a hole": -0.33, "LAK, whole hole": -0.18}, {"member": "cell 7, site 101, O 152 (InZn3)", "r²SCAN, half a hole": -0.51}, {"member": "cell 7, site 121, O 113 (In2GaZn)", "note": "Its form is shallow in r²SCAN, and may ionise in a larger cell.", "r²SCAN, half a hole": -0.6, "LAK, whole hole": -0.43}, {"r²SCAN, half a hole": 0.03}]}]}